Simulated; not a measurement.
{"formula": "RbAgSnBr4", "space_group": "P2_1/m", "property": "orbital make-up of the electronic states", "method": {"name": "r²SCAN+rVV10, with Löwdin's projections of the states", "program": "our DFT code", "known_error": "In our tests on 61 crystals, our DFT code and VASP agreed within 0.05 eV on a centre and 1 point on a share nine times in ten, but another choice of orbitals often changes a share by 10 to 60% of itself, and typically moves a centre by 0.1 eV, or by 0.3 for an early metal's d and 0.7 for a metal's p."}, "notes": ["Our DFT code projects the states on free atoms' orbitals, made orthogonal by Löwdin's method, and our own script averages over energy, so counts and shares are approximate.", "A shell's centre is the mean energy of the middle 80% of its filled states, over all its element's atoms, and its marks are the means around their 10% and 90% points. Its count includes its share of the bonds, so a formally empty shell has one too.", "Energies are from the valence-band top, and states are counted down to −12 eV, or −17 for Rb 4p, Sn 5s, Sn 5p and Br 4p. A shell may have gaps between its marks, so its centre is a mean and needn't be a level. Weight in a distant band can pull a mark far out, and the centre too.", "The shares of the highest filled and the lowest empty state are means over any states that are degenerate with them. Those within 0.3 eV can differ, since a flatter band nearby can outweigh that state.", "The rest of the states lies in shells that aren't named, such as most elements' outer s, or in no orbital, as between the atoms. Most metals' empty p shells aren't projected on, so their neighbours' counts and shares take in part of that weight.", "These states are calculated without spin–orbit coupling, which would split Br 4p, Rb 4p and Sn 5p.", "The remaining notes are on the crystal's structure and ground state.", "r²SCAN+rVV10 puts Cu's and Ag's filled d levels too high, so such a compound's gap is typically 1 to 2 eV too narrow, and can close."], "caution": "The crystal's structure or ground state is in some doubt; see the notes after the results.", "structure": {"cell": {"a": 7.017, "b": 7.141, "c": 9.475, "beta": 108.8}, "sites": [["Rb", "2e", 0.2111, 0.25, 0.0568], ["Ag", "2e", 0.7408, 0.25, 0.6635], ["Sn", "2e", 0.2507, 0.25, 0.6088], ["Br", "2e", 0.5391, 0.25, 0.3847], ["Br", "2e", 0.5771, 0.25, 0.8813], ["Br", "4f", 0.0481, 0.5081, 0.7303]], "relaxed_in": "r²SCAN+rVV10", "starting_structure": "a calculated one from the Alexandria database"}, "values": {"filled_shells": {"Rb 4p": {"electrons_per_atom": 6.0, "centre_eV": -10.09, "lower_mark_eV": -10.1, "upper_mark_eV": -10.0}, "Ag 4d": {"electrons_per_atom": 9.9, "centre_eV": -2.29, "lower_mark_eV": -3.4, "upper_mark_eV": -0.6}, "Sn 5s": {"electrons_per_atom": 1.9, "centre_eV": -5.01, "lower_mark_eV": -6.9, "upper_mark_eV": -0.5}, "Sn 5p": {"electrons_per_atom": 1.5, "centre_eV": null, "lower_mark_eV": null, "upper_mark_eV": -1.3}, "Br 4p": {"electrons_per_atom": 5.5, "centre_eV": -2.0, "lower_mark_eV": -3.6, "upper_mark_eV": -0.4}}, "shares_within_0.3_eV_of_the_valence_band_top_percent": {"Br 4p": 75, "Ag 4d": 18, "Sn 5s": 6, "Sn 5p": 1, "the rest": 1}, "shares_within_0.3_eV_of_the_conduction_band_bottom_percent": {"Sn 5p": 67, "Br 4p": 16, "Ag 4d": 1, "the rest": 16}, "shares_of_the_highest_filled_state_percent": {"Br 4p": 73, "Ag 4d": 26}, "shares_of_the_lowest_empty_state_percent": {"Sn 5p": 56, "Br 4p": 16, "Ag 4d": 1, "Sn 5s": 1, "the rest": 27}}, "ground_state": {"method": "r²SCAN+rVV10", "program": "our DFT code", "energy_above_hull_meV_per_atom": 79, "magnetic_order": "none"}, "notes_on_the_results": {"notes": ["Part of Sn 5p lies far down, among the s bands, which pull its lower mark down to −12.8 eV, and can pull its centre too, which comes out at −3.67 eV, so neither is given as a value.", "The highest energy at which Rb 4p holds most of the states is −10.01 eV, and the next band begins 3.50 eV above that.", "The remaining notes are on the crystal's structure and ground state.", "The crystal's relaxation moved far from the starting structure.", "Started from a learned potential's guess instead, DFT relaxes the crystal into another form, with space group P2_1/m and 32.04 Å³ per atom, which is 22 meV per atom lower, and which the energy above the hull doesn't count."]}, "run_times": {"this_property": ["Our DFT code, r²SCAN+rVV10 single point with density of states (14 atoms, 48 k-points, 504-point k-mesh for the density of states): 60 s on 16 vCPUs (Intel Xeon)."]}}